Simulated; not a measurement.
{"formula": "In5As3Se3", "space_group": "Pmm2", "property": "electric field gradients and quadrupole couplings", "method": {"name": "r²SCAN+rVV10", "program": "dft", "known_error": "In our tests on 74 crystals, 83 quadrupole couplings of various elements lay typically 10% from the measured ones, and within 25% four times in five, though small ones can be far off."}, "notes": ["The gradients are for atoms at rest. Vzz is the tensor's principal value of largest size. A coupling is the size of eQVzz/h, for the isotope's tabulated quadrupole moment Q (Stone, IAEA, INDC(NDS)-0833, 2021). A site's number counts its element's sites in the structure's order.", "Spin–orbit coupling is left out, which can move the gradients at and beside In. In our tests it moved some heavy elements' by next to nothing, and Bi's in Bi₂Se₃ by over half."], "caution": "Some of these results are doubtful; see the notes after them.", "structure": {"cell": {"a": 4.221, "b": 12.622, "c": 5.993}, "sites": [["In", "1a", 0, 0, 0], ["In", "2g", 0, 0.3454, 0.0093], ["In", "2h", 0.5, 0.1721, 0.5038], ["As", "1c", 0.5, 0, 0.2573], ["As", "2g", 0, 0.1735, 0.7608], ["Se", "1b", 0, 0.5, 0.7416], ["Se", "2h", 0.5, 0.351, 0.2812]], "relaxed_in": "r²SCAN+rVV10", "starting_structure": "a calculated one, made by putting other elements into a structure from the Materials Project or the Crystallography Open Database and relaxing it with the learned potential PET-OMat"}, "values": {"sites": {"In1": {"Vzz_1e21_V_per_m2": -0.7, "asymmetry": 0.08, "isotope": "115In", "quadrupole_coupling_size_MHz": 13.0, "highest_NQR_line_MHz": 2.17}, "In2": {"Vzz_1e21_V_per_m2": -8.23, "asymmetry": 0.44, "isotope": "115In", "quadrupole_coupling_size_MHz": 154, "highest_NQR_line_MHz": 25.2}, "In3": {"Vzz_1e21_V_per_m2": 3.73, "asymmetry": 0.22, "isotope": "115In", "quadrupole_coupling_size_MHz": 69.7, "highest_NQR_line_MHz": 11.6}, "As1": {"Vzz_1e21_V_per_m2": 2.08, "asymmetry": 0.82, "Vzz_axis": "along b", "isotope": "75As", "quadrupole_coupling_size_MHz": 15.6, "highest_NQR_line_MHz": 8.66}, "As2": {"Vzz_1e21_V_per_m2": -1.0, "asymmetry": 0.87, "Vzz_axis": "along a", "isotope": "75As", "quadrupole_coupling_size_MHz": 7.52, "highest_NQR_line_MHz": 4.21}, "Se1": {"Vzz_1e21_V_per_m2": -34.7, "asymmetry": 0.2}, "Se2": {"Vzz_1e21_V_per_m2": -15.5, "asymmetry": 0.07}}}, "ground_state": {"method": "r²SCAN+rVV10", "program": "dft", "energy_above_hull_meV_per_atom": 15, "magnetic_order": "none"}, "notes_on_the_results": {"notes": ["By Löwdin's projections, As1's p orbital along the axis of Vzz holds 1.24 electrons, and the two across it 1.26 each on average; As2's p orbital along the axis of Vzz holds 1.26 electrons, and the two across it 1.26 each on average. These counts move charge from anions to cations, so they compare only between sites with like neighbours, and to about 0.03 electron. In our tests an imbalance of under 0.2 electron followed the gradient poorly.", "Where the asymmetry is near 1, Vzz's sign and axis say little.", "The remaining notes are on the crystal's structure and ground state.", "In r²SCAN+rVV10, a gap as narrow as this crystal's is often half the real one, or less."]}, "run_times": {"this_property": ["r²SCAN+rVV10 single point with electric field gradients (11 atoms, 150 k-points): 43 s on 4 vCPUs (Intel Xeon).", "r²SCAN+rVV10 single point (11 atoms, 150 k-points): 64 s on 4 vCPUs (Intel Xeon).", "Together these used 7.1 vCPU-minutes."]}}